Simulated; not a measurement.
{"property": "capture of carriers at a defect's level", "host": "β-Ga₂O₃", "formula": "Ga2O3", "space_group": "C2/m", "defect": "Be on a site of Ga next to S on a site of O", "symbol": "Be_Ga–S_O", "level": "(+3/+2)", "lies_on": "site 1 of Ga's 2 kinds (4 O at a mean 1.84 Å in the crystal) and site 1 of O's 3 kinds (3 Ga at a mean 1.91 Å in the crystal)", "method": "Every value is calculated by DFT, and not measured, in our plane-wave PAW DFT code. Each is under its method's name: the screened hybrid HSE06; DD-r²SCAN, which is r²SCAN with a share of 1/ε∞ = 0.265 of unscreened exact exchange; the middle-range hybrid HISS; or plain r²SCAN, whose gap is too narrow. The cell has 170 sites, on r²SCAN's lattice, with one mean-value k-point and smooth cutoffs centred on 510 eV (HSE06 and HISS) and 540 eV (DD-r²SCAN and r²SCAN). Each charge's start came from a search of many sites, shapes and spins in r²SCAN and HSE06, on an earlier build. HSE06 relaxed those starts. To find two states that a downhill path joins, one charge's structure is then given the other charge and relaxed. Each method relaxed both states at those spins, and followed each along the line through the minima, with closed shells kept unpolarised. Lower electronic states were searched for at both minima's structures, and not at the other points. The points take a looser SCF tolerance than the default, which moved a test's energy by under 0.2 meV. Where the carrier leaves its orbital on the defect, the difference of the two curves is extended as a straight line. Levels have Kumagai and Oba's correction (Phys. Rev. B 89, 195205), and count from that method's own band edges. The ions beyond the cell are added, as a second vibration that a point charge displaces, to the relaxation energies, Huang–Rhys factors, light, barriers and cross-sections. Cross-sections follow Alkauskas, Yan and Van de Walle (Phys. Rev. B 90, 075202), on each method's anharmonic curves. All take HSE06's electron–phonon coupling with the bands within 26 meV of the edge, uncorrected for the cell's charge, and a point charge's Sommerfeld factor at HSE06's harmonic mean mass. That analysis is by our own code. There is no spin–orbit coupling, dispersion term, vibrational entropy or narrowing of the gap by vibrations.", "lab_check": {"result": "This kind missed most of the marks that were set before it was compared with measurements. Only its levels passed. The figures are HSE06's, mostly for Si, Ge and GaN, and no gate oxide or silicon nitride was checked.", "levels": "Passed in HSE06 and DD-r²SCAN, and missed in the other two. 55 of 57 were found, and missed by 0.13 eV on average (10% of the gap), and by up to 0.67. DD-r²SCAN's missed by 0.13, HISS's by 0.18 and r²SCAN's by 0.28. Differences within a host missed by 0.14 eV, which is 90% of their mean size, though those over 0.2 eV had the right sign in 93% of pairs. The only three in oxides (Ga₂O₃ and ZnO) were all about 0.4 eV too shallow (34 to 71% of their depth). HSE06's gaps of GaN and AlN are 8% too narrow, and the other hybrids' 5 to 16% too wide. Oxides' gaps may be further off.", "relaxation_energies": "Missed. 20 were too large by 0.17 eV on average (53% of the measured mean), as an offset and not a factor, and the other hybrids' were larger still. In GaN about 0.07 eV of that comes from how the measured ones are defined. Changes within a host were good to 28%, and those over 0.1 eV had the right sign in 96% of pairs. Ten phonon energies were 37% too low, largely as they leave out the ions beyond the cell.", "light": "Missed. All 16 energies were too low, by 0.45 eV on average (17%; DD-r²SCAN's missed by 12% and HISS's by 11%) and by up to 1.3 in ZnO, though changes over 0.2 eV within a host all had the right sign. Ten widths in GaN were within 11% on average, but their order was unreliable.", "cross_sections": "Missed badly. 30 of 44 got a value. The 16 that release under three times their relaxation energy were off by a median factor of 10, and by up to 10⁵. The other 14 were off by a median factor of about 6,000, and by up to 10¹⁰ or more, nearly all too low, as were all 7 at attractive centres.", "barriers": "Missed. The cross-sections' own had a value for only 11, which missed by 0.02 eV on average, or as much as their size. Of the 16 classical barriers on the curves, 8 were under 0.1 eV, and the rest were 0.12 to 2.3 eV. So a high barrier or a small cross-section here doesn't show that the real capture is slow."}, "known_error": "A random sample, of 69 levels of 25 defects, was repeated in HSE06 in a cell about twice as large, at one k-point. In gaps over 2 eV the levels moved by 0.3% of the gap on average, the relaxation energies by 1.5% of their mean and the barriers by 5% of theirs. In narrower gaps those were 1.3%, 7% and 27%, the last mostly in a few cases. Cross-sections typically moved under twofold, but at worst by over 10⁵ (in Ge). By the later, fuller set of those repeats, about one in nine distances between the minima, and one in seven Huang–Rhys factors, moved by 10% or more. Searching 26 crossings in all coordinates changed their barriers by about 20% of their mean, and lowered 5 by over 0.1 eV. In a small cell, VASP's HSE06 repeated 172 sums of the two relaxation energies to 0.3% of their mean in the wider gaps, and to 0.5% in the narrower. In one more it ended in another electronic state, and was 55% higher. A barrier that rests on an extended curve is rough. Searching 61 defects again, with three times the random moves, found a lower state at 7 of their 183 stable charges (4%).", "definitions": "Q is the mass-weighted distance along the straight line from the higher charge's minimum (x = 0) to the lower's (x = 1). A charge's relaxation energy is its energy at the other's structure above its own minimum. Its phonon energy is from the cell's curvature along Q about that minimum, and its Huang–Rhys factor counts the phonons in its relaxation. A barrier on the curves is the least classical energy at which the two states meet, with the carrier at its band's edge. Tunnelling or a crossing off the line can make a real activation energy far lower, and a repulsive centre's field adds to it. Marcus's is (released − λ)²/4λ, for the mean relaxation energy λ, where the two are within twofold. A capture is inverted if it releases more than the final charge's relaxation energy. Light's energies are vertical ones, between the level and that band's edge. They're given where they lie in the gap and both charges keep the carrier on the defect, and don't show that it glows. A width is at half height, for a Gaussian. It takes one vibration along the line for all those in the cell, and so is narrower than they would give wherever soft and stiff ones both take part. A cross-section is for direct capture by many phonons alone, into one final structure, and is the coefficient over √(3kT/m), with the density-of-states mass. It leaves out capture through excited or hydrogen-like states, other vibrations, Auger capture and light, so a real one can be far larger. The carrier is taken to be in its band, though many oxides trap holes by themselves. A host's atom between the sites, with an empty site beside it, has sometimes just swung aside by about 1 Å, with its bonds whole. A small v is a vacancy.", "notes_with_values_in_HSE06_unless_they_name_another_method": ["In this host HSE06 traps a hole with no defect, about 0.24 eV from its band's edge. So a defect binds one only by as much as its level is deeper than that.", "Some of these results are doubtful; see the notes after them."], "band_gap_eV": {"HSE06": 4.21, "DD-r²SCAN": 5.54, "HISS": 5.39, "r²SCAN": 3.02}, "level_above_valence_band_eV": {"HSE06": 2.11, "DD-r²SCAN": 2.79, "HISS": 2.85, "r²SCAN": 0.97}, "distance_between_the_minima_u½Å": {"HSE06": 6.17, "DD-r²SCAN": 6.32, "HISS": 6.41, "r²SCAN": 5.99}, "longest_move_of_an_atom_Å": {"HSE06": 0.95, "DD-r²SCAN": 0.97, "HISS": 0.99, "r²SCAN": 0.93}, "part_of_each_relaxation_energy_from_ions_beyond_the_cell_eV": 0.3, "states": [{"charge": 3, "net_spin_μB": 0, "structure_in_HSE06": "One O lies between the sites, with 1 S at 1.62 Å, 1 Be at 1.65 Å, 1 Ga at 2.00 Å and 2 O at 2.54 to 2.57 Å. One Be lies 0.74 Å from a 4-fold site of Ga, with 3 O at 1.52 to 1.65 Å and 1 S at 2.23 Å. One S lies 0.82 Å from a 3-fold site of O, with 2 O at 1.60 to 1.62 Å, 1 Be at 2.23 Å and 1 Ga at 2.43 Å. A 3-fold site of O is empty, 1.03 Å from the O, 2.07 Å from the Be and 2.61 Å from the S. Of the host's other atoms, these have drawn apart: Ga–O from 1.94 to 2.93 Å.", "relaxation_is_a_rough_one_from_an_extended_curve_in": "r²SCAN", "relaxation_energy_eV": {"HSE06": 2.84, "DD-r²SCAN": 3.14, "HISS": 3.4, "r²SCAN": 2.05}, "phonon_energy_meV": {"HSE06": 63, "DD-r²SCAN": 64, "HISS": 66, "r²SCAN": 61}, "Huang_Rhys_factor": {"HSE06": 44.0, "DD-r²SCAN": 48.0, "HISS": 51.0, "r²SCAN": 33.0}}, {"charge": 2, "net_spin_μB": 1, "structure_in_HSE06": "One Be lies 0.59 Å from a 4-fold site of Ga, with 3 O at 1.57 to 1.62 Å and 1 S at 2.19 Å. One S lies 0.77 Å from a 3-fold site of O, with 1 O at 1.59 Å, 1 Be at 2.19 Å and 1 Ga at 2.45 Å. Those two atoms are 2.19 Å apart. Of the host's other atoms, these have drawn apart: Ga–O from 1.94 to 2.97 Å.", "relaxation_is_a_rough_one_from_an_extended_curve_in": "HSE06, DD-r²SCAN, HISS and r²SCAN", "relaxation_energy_eV": {"HSE06": 3.27, "DD-r²SCAN": 3.53, "HISS": 3.66, "r²SCAN": 3.11}, "phonon_energy_meV": {"HSE06": 40, "DD-r²SCAN": 42, "HISS": 43, "r²SCAN": 39}, "Huang_Rhys_factor": {"HSE06": 78.0, "DD-r²SCAN": 81.0, "HISS": 83.0, "r²SCAN": 75.0}}], "electron_capture": {"reaction": "Be_Ga–S_O(+3) + e⁻ → Be_Ga–S_O(+2)", "centre": "attractive", "energy_released_eV": {"HSE06": 2.1, "DD-r²SCAN": 2.75, "HISS": 2.54, "r²SCAN": 2.05}, "barrier_rests_on_an_extended_curve_in": "HSE06, DD-r²SCAN, HISS and r²SCAN", "Marcus's_barrier_eV": {"HSE06": 0.08, "DD-r²SCAN": 0.03, "HISS": 0.07, "r²SCAN": 0.03}, "no_cross_section": "No usable electron–phonon coupling was obtained."}, "hole_capture": {"reaction": "Be_Ga–S_O(+2) + h⁺ → Be_Ga–S_O(+3)", "centre": "repulsive", "energy_released_eV": {"HSE06": 2.11, "DD-r²SCAN": 2.79, "HISS": 2.85, "r²SCAN": 0.97}, "barrier_on_the_curves_eV": {"DD-r²SCAN": 0.06}, "Marcus's_barrier_eV": {"HSE06": 0.07, "DD-r²SCAN": 0.02, "HISS": 0.03, "r²SCAN": 0.25}, "no_cross_section": "No usable electron–phonon coupling was obtained."}, "agreement_between_methods": {"the_level_lies": {"in the gap's upper half": "HSE06, DD-r²SCAN and HISS", "in the gap's lower half": "r²SCAN"}, "the_lower_barrier_on_the_curves_is": {"neither, within 0.05 eV or both too high": "HSE06 and DD-r²SCAN", "the hole's": "HISS", "the electron's": "r²SCAN"}, "the_electron's_capture_is": {"not inverted": "HSE06, DD-r²SCAN, HISS and r²SCAN"}, "the_hole's_capture_is": {"not inverted": "HSE06, DD-r²SCAN, HISS and r²SCAN"}, "range_of_λ_among_the_hybrids_as_percent_of_its_mean": 14}, "atoms_in_HSE06": {"orbital_that_takes_the_carrier": "By Löwdin's projections at x = 0.5 and one k-point, which can make like atoms differ, it has 48% on S1 (mostly p), 26% on O1 (mostly p) and 9% on O4 (mostly p), and 1% on the half of the atoms that is furthest from the defect.", "bonds_and_near_distances_that_change_most_Å_from_+3_to_+2": ["O1–Ga2 3.131 → 1.975", "O1–S1 1.615 → 2.706", "Ga2–O7 1.882 → 2.039", "Ga1–O1 1.998 → 1.850", "O6–Ga4 2.316 → 2.195", "O3–Be1 1.536 → 1.624"], "columns": "atom | place at x = 0, in Å from the defect's middle | move to x = 1, in Å | moments at x = 0 and 1, in μB | Bader charges likewise", "nearest_atoms": ["Be1 | -0.09 0.97 0.80 | 0.14 -0.23 -0.12 | 0.00 0.01 | 1.75 1.74", "O1 | 0.08 -0.43 -0.07 | 0.76 -0.22 0.53 | 0.00 0.10 | -1.37 -1.41", "S1 | -0.92 0.25 -1.13 | -0.11 0.15 -0.06 | 0.00 0.54 | 1.21 0.48", "O2 | 0.83 2.13 0.49 | 0.02 -0.06 -0.04 | 0.00 0.00 | -1.48 -1.46", "O3 | -1.42 0.84 1.55 | 0.08 -0.09 -0.04 | 0.00 0.00 | -1.48 -1.46", "O4 | -2.37 -0.35 -0.83 | -0.06 0.06 -0.05 | 0.00 0.16 | -1.32 -1.27", "Ga1 | -0.27 -2.39 -0.01 | 0.23 0.17 0.10 | 0.00 0.01 | 1.99 1.98", "Ga2 | 3.08 -0.79 0.74 | -0.29 0.02 -0.02 | 0.00 0.01 | 2.01 2.05", "Ga3 | -0.13 -0.97 -3.07 | 0.02 0.03 0.05 | 0.00 0.01 | 1.98 1.98", "O5 | -2.96 2.30 -0.38 | 0.02 -0.01 -0.03 | 0.00 0.03 | -1.33 -1.32", "O6 | -2.00 2.12 -3.41 | -0.04 0.07 -0.07 | 0.00 0.03 | -1.34 -1.33", "O7 | 4.85 -0.79 1.41 | -0.13 0.00 0.00 | 0.00 0.00 | -1.35 -1.34", "Ga4 | -1.88 3.80 -4.99 | -0.05 -0.01 0.01 | 0.00 0.00 | 2.04 2.05"]}, "curves_in_HSE06": {"columns": "x | Q in u½Å | the cell's energy in eV above its own minimum, of Be_Ga–S_O(+3) | of Be_Ga–S_O(+2). Brackets mark a point that the curve leaves out, as one charge's electrons are changing their state there or before it, and a dash one that wasn't obtained.", "points": ["-0.30 | -1.82 | 2.666 | (4.591)", "-0.24 | -1.45 | 1.454 | (3.377)", "-0.17 | -1.04 | 0.633 | (2.553)", "-0.12 | -0.73 | 0.272 | (2.189)", "0.00 | 0.00 | 0.000 | (1.903)", "0.12 | 0.77 | 0.181 | (2.007)", "0.25 | 1.54 | 0.567 | 1.659", "0.38 | 2.31 | 1.010 | 1.180", "0.50 | 3.08 | 1.435 | 0.795", "0.62 | 3.85 | 1.801 | 0.494", "0.75 | 4.62 | 2.093 | 0.256", "0.88 | 5.40 | 2.324 | 0.078", "1.00 | 6.17 | 2.547 | 0.000", "1.18 | 7.26 | 3.101 | 0.285", "1.25 | 7.69 | 3.516 | 0.638", "1.34 | 8.25 | (4.393) | 1.461", "1.42 | 8.74 | (5.634) | 2.674"]}, "host_crystal": {"primitive_cell_Å": ["0.0000 3.0398 0.0000", "-1.3888 0.0000 5.6410", "6.1283 -1.5199 0.0022"], "supercell_matrix": [[-2, -2, -1], [-4, 1, 0], [1, -1, -2]], "nearest_image_Å": 12.6, "means_over_directions_in_r²SCAN": {"optical_permittivity": 3.78, "static_permittivity": 11.0, "mean_longitudinal_optical_phonon_meV": 80}, "masses_of_one_band_and_valley_in_HSE06": {"electron": {"density_of_states": 0.27, "harmonic_mean": 0.27}, "hole": {"density_of_states": 3.7, "harmonic_mean": 3.6}}}, "notes_on_the_results": {"notes_with_values_in_HSE06_unless_they_name_another_method": ["This Be_Ga–S_O(+3) lies 0.31 eV above the lowest that was found at that charge, which lies on site 2 of Ga's 2 kinds (6 O at a mean 2.00 Å in the crystal) and site 2 of O's 3 kinds (4 Ga at a mean 2.01 Å in the crystal). The level between the two charges' lowest states, which needs a change of site, is at 2.42 eV from the valence band's edge.", "At the other charge's structure Be_Ga–S_O(+3) has a lower electronic state than the one whose values are given: by 0.19 eV in HSE06 (net spin 2 μB), 0.32 eV in DD-r²SCAN (net spin 2 μB) and 0.28 eV in HISS (net spin 2 μB).", "Be_Ga–S_O(+2) is never the lowest charge (a negative U), by at least 0.62 eV: +3 and +1 are equal at 1.80 eV from the valence band's edge, though their lowest states and its own aren't all on one kind of site.", "In HSE06, DD-r²SCAN, HISS and r²SCAN an atom moves by over 0.6 Å, so one straight vibration describes the change only roughly."]}, "run_times": ["HSE06 relaxation and search for lower electronic states in our DFT code, 4 runs (170 atoms): 21 to 28 s each on one H100.", "HSE06 in our DFT code: both charges' relaxations, the points of both curves, and the searches for lower electronic states (170 atoms): 310 s on one H100.", "HSE06 relaxation of the perfect supercell, and band edges in the primitive cell, in our DFT code (170 atoms): 19 s on one H200.", "DD-r²SCAN in our DFT code: both charges' relaxations, the points of both curves, and the searches for lower electronic states (170 atoms): 412 s on one H100.", "DD-r²SCAN relaxation of the perfect supercell, and band edges in the primitive cell, in our DFT code (170 atoms): 17 s on one H200.", "HISS in our DFT code: both charges' relaxations, the points of both curves, and the searches for lower electronic states (170 atoms): 419 s on one H100.", "HISS relaxation of the perfect supercell, and band edges in the primitive cell, in our DFT code (170 atoms): 51 s on one H200.", "r²SCAN in our DFT code: both charges' relaxations, the points of both curves, and the searches for lower electronic states (170 atoms): 2,214 s on 32 vCPUs (AMD EPYC 9755).", "r²SCAN relaxation of the perfect supercell, and band edges in the primitive cell, in our DFT code (170 atoms): 20 s on 32 vCPUs (AMD EPYC)."]}